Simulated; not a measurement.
{"formula": "Tl2PuO2Cl4", "space_group": "C2/m", "property": "band gap", "method": {"name": "HSE06, without phonons or spin–orbit coupling", "program": "dft", "known_error": "We have no test on such magnets, and in our tests on four magnetic dioxides of actinides HSE06 missed the measured gap by 0.3 eV on average."}, "notes": ["The least direct gap is taken within one spin.", "HSE06's band edges were sought on its k-mesh, at points where the ground state's bands lie at or near their edges, and where its own levels pointed to a narrower gap. So a place that symmetry doesn't fix is usually taken from those bands, and is only rough.", "Spin–orbit coupling, which is left out, splits a partly filled f shell, and may change this gap markedly.", "Coordinates of k are in the reciprocal axes of the conventional cell.", "The remaining notes are on the crystal's structure and ground state.", "A partly filled 5f shell has several states in r²SCAN, and a calculation can end in one that is up to 0.1 eV per atom above the lowest, with another gap and another ranking of the magnetic orders.", "r²SCAN puts the filled 5f levels of plutonium too high and the empty ones too low, so the real gap may be much wider than r²SCAN's, as it was by 1.5 to 2 eV in our tests of three dioxides.", "r²SCAN+rVV10 can choose the wrong magnetic order, or give one to a crystal that really has none."], "caution": "The crystal's structure or ground state is in some doubt; see the notes after the results.", "values": {"band_gap_eV": 2.13, "gap_type": "between opposite spins", "valence_top_at": "near k = (1, 0, 0.4)", "conduction_bottom_at": "near k = (0, 0.52, 0)", "least_direct_gap_eV": 2.23, "least_direct_gap_at": "near k = (0.11, 0.69, 0.4)", "band_gap_with_spin_orbit_eV": null}, "structure": {"cell": {"a": 11.096, "b": 7.478, "c": 5.362, "beta": 84.8}, "sites": [["Tl", "4i", 0.3452, 0, 0.2836], ["Pu", "2a", 0, 0, 0], ["O", "4i", 0.1189, 0, 0.7656], ["Cl", "8j", 0.1152, 0.2585, 0.2266]], "relaxed_in": "r²SCAN+rVV10", "starting_structure": "a calculated one, made by putting other elements into a structure from the Materials Project or the Crystallography Open Database and relaxing it with the learned potential PET-OMat"}, "ground_state": {"method": "r²SCAN+rVV10", "program": "dft", "energy_above_hull_meV_per_atom": 76, "band_gap_eV": 1.22, "band_gap_with_spin_orbit_eV": 1.23, "magnetic_order": "ferromagnetic", "kind_of_order_is_decided_in_this_method": false}, "notes_on_the_results": {"notes": ["The valence top is in the minority spin, and the conduction bottom in the other.", "HSE06 with spin–orbit coupling isn't set up here for magnets. The change that the coupling makes in r²SCAN+rVV10 would leave a gap of 2.14 eV, but what it does to this partly filled shell there needn't hold in HSE06.", "The remaining notes are on the crystal's structure and ground state.", "The ground state's moments on plutonium are the spins alone, without the orbital moments that spin–orbit coupling brings. The real moments on plutonium, and their order, may be quite different, or they may vanish.", "The magnetic order is undecided, since the lowest states are too close to rank with confidence.", "The gap depends on the order: in r²SCAN+rVV10 and on the same k-points, another state, with opposed spins and no net moment, has a gap that is 0.06 eV wider."]}, "run_times": {"this_property": ["HSE06 single point with band energies, 2 runs (9 atoms, 36 k-points, bands at 8 k-points, spin-polarised): 3.8 to 4.7 min each on 16 vCPUs (Intel Xeon).", "PBEsol+U single point, 3 runs (9 atoms, 12 k-points, spin-polarised): 8 to 24 s each on 4 vCPUs (Intel Xeon), summing to 48 s.", "PBEsol+U search for the lowest filling of the orbitals (9 atoms, 12 k-points, spin-polarised, light settings): 49 s on 4 vCPUs (Intel Xeon).", "Together these used 2.4 vCPU-hours."]}}